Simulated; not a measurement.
{"formula": "Ti2AgAu", "space_group": "Pmma", "property": "Bader charges", "method": {"name": "r²SCAN, with Bader's analysis of the density", "program": "our DFT code", "known_error": "In our tests on over 100 crystals, our DFT code's and VASP's mean charges of an element differed by 0.01 e in the median, and by about 0.3 e at most, in perchlorates, where our DFT code's match a calculation with all the electrons."}, "notes": ["Sites are numbered by element in the order of the structure's list, and are given only where an element's atoms differ by 0.05 e or more.", "A Bader charge is not an oxidation state: in a salt it's usually smaller, and in an alloy it also counts how the atoms share the space.", "Our own script averages the atoms' charges, and gives any maximum of the density on a bond between two like atoms of a non-metal or metalloid to those atoms.", "Electrons between the atoms, as in an electride, count as an atom's unless the density has a maximum there.", "The values leave out spin–orbit coupling."], "structure": {"cell": {"a": 4.639, "b": 4.64, "c": 6.244}, "sites": [["Ti", "2e", 0.25, 0, 0.1283], ["Ti", "2f", 0.25, 0.5, 0.8655], ["Ag", "2e", 0.25, 0, 0.6272], ["Au", "2f", 0.25, 0.5, 0.3593]], "relaxed_in": "r²SCAN", "starting_structure": "a calculated one from the Open Quantum Materials Database"}, "values": {"mean_charges_e": {"Ti": 0.88, "Ag": -0.6, "Au": -1.16}, "charges_of_unlike_sites_e": {"Ti1": 0.74, "Ti2": 1.01}, "mean_basin_volumes_Å3": {"Ti": 13.1, "Ag": 18.9, "Au": 22.2}}, "ground_state": {"method": "r²SCAN", "program": "our DFT code", "energy_above_hull_meV_per_atom": 48, "magnetic_order": "none"}, "run_times": {"this_property": ["Our DFT code, r²SCAN single point with Bader charges (8 atoms, 640 k-points): 27 s on 4 vCPUs (AMD EPYC)."]}}